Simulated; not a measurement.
{"material": "amorphous In₇₉Sn₁₃Ga₈ oxide", "family": "amorphous oxide semiconductors", "design": {"base": "In", "second": "Sn", "second_percent": 13, "third": "Ga", "third_percent": 8, "fourth": null, "fourth_percent": 0}, "nominal_atomic_percent": {"Ga": 3.12, "In": 30.8, "O": 61.01, "Sn": 5.07}, "method": "One cell of this glass, which learned potentials quenched from the melt and DFT then relaxed. One cell's values scatter about the glass's. Springs kept the hot anions from pairing. So fast a quench leaves more disorder than a real glass has, and the composition may really crystallise or unmix. VASP then calculated the cells in r²SCAN+rVV10 at one k-point, without spin. A cell counts as relaxed if no force is over 0.15 eV/Å. A learned potential proposes how the ions follow a strain or a field, and directions in which it slides are pinned. That can leave one cell's modulus a fifth too high. The moduli are Voigt's averages, an upper bound. Neighbours are counted within 1.32 times the cation's usual distance to its three nearest anions, and their means are over the cations. The mean bond length averages each kind of bond's median. The formation energy is from the elements' crystals and molecules, whose runs had their own cutoff and k-meshes, with no correction. The electrons' responses are plain r²SCAN's. The spectrum is of independent electrons on a finer mesh, with the empty bands raised by HSE06's shift. Tauc's line is fitted where α is 30,000 to 200,000 per cm, and no gap is given where it ends well below the cells' lowest transitions. The index is at 633 nm, from ε∞ in a finite field, with that spectrum's dispersion.", "check_against_measurements": {"summary": "Against measurements on dense films and bulk glasses of oxides and oxynitrides, this method's mean error, and its root-mean-square error in a change, were: density 1% low and 5% (45 cases); Young's modulus 18% low and 21% (29 cases); index 1% high and 3% (34 cases); dielectric constant κ 3% low and 37% (76 cases); Tauc gap 13% low and 23% (31 cases, and 1 with no value). Over amorphous materials of all sorts, they were 1% high and 2% for 50 bond lengths, and 1% high and 13% for 53 coordination numbers. No formation energy or thermal conductivity was compared.", "properties": {"density": {"bar": "met", "least_change_taken_as_resolved": "12%"}, "Young's modulus": {"bar": "missed, with an error in a change of 21% (23% among films), against a bar of 11% and 64% for predicting no change", "least_change_taken_as_resolved": "26%"}, "refractive index": {"bar": "missed, with an error in a change of 4.1% among films, against a bar of 3.5% and 19% for predicting no change", "least_change_taken_as_resolved": "7%"}, "dielectric constant κ": {"bar": "missed, with an error in a change of 37% (45% among films), against a bar of 15% and 90% for predicting no change", "least_change_taken_as_resolved": "57%"}, "mean bond length": {"bar": "missed, with an error in a change of 2.7% among films, against a bar of 2% and 22% for predicting no change", "least_change_taken_as_resolved": "4%"}, "mean coordination number": {"bar": "missed, with an error in a change of 13% (15% among films), against a bar of 10% and 69% for predicting no change", "least_change_taken_as_resolved": "17%"}}}, "atoms_in_the_cell": {"Ga": 4, "In": 30, "O": 61, "Sn": 5}, "density_g_per_cm3": 6.713, "youngs_modulus_gpa": 114.695, "mean_coordination": 5.59, "mean_bond_length_angstrom": 2.13, "formation_energy_ev_per_atom": -1.805, "bulk_modulus_gpa": 112.379, "shear_modulus_gpa": 43.122, "failures": [], "structure_from_the_learned_potential": {"cubic_cell_side_angstrom": 10.955, "positions_angstrom": {"Ga": [[10.896, 5.772, 10.608], [5.592, 3.091, 6.396], [7.517, 10.21, 10.367], [5.815, 5.088, 1.309]], "In": [[2.901, 10.32, 0.546], [0.172, 9.036, 6.217], [7.23, 3.269, 3.744], [8.705, 9.217, 3.856], [7.582, 8.916, 6.934], [2.904, 5.905, 1.615], [2.717, 0.649, 5.735], [6.532, 5.993, 6.878], [0.347, 8.387, 1.461], [6.097, 9.142, 1.983], [2.952, 5.4, 6.663], [2.664, 2.36, 8.279], [10.308, 2.94, 8.995], [8.316, 3.944, 0.254], [5.503, 1.287, 1.027], [8.752, 6.455, 2.058], [0.625, 6.534, 4.397], [4.914, 7.448, 9.725], [1.735, 8.051, 9.343], [9.164, 0.97, 1.306], [8.176, 7.267, 9.862], [5.785, 0.466, 4.802], [3.912, 8.27, 6.56], [5.255, 3.915, 9.382], [2.955, 8.841, 3.708], [5.821, 6.523, 3.997], [5.05, 10.541, 8.489], [3.587, 3.161, 3.564], [7.953, 1.423, 7.27], [10.758, 3.538, 2.61]], "O": [[6.13, 0.487, 9.928], [7.001, 7.488, 5.496], [3.42, 0.505, 7.745], [5.525, 8.557, 7.889], [9.01, 2.217, 10.481], [9.778, 1.028, 8.061], [10.832, 2.147, 4.246], [1.014, 9.62, 10.713], [9.41, 10.486, 10.746], [3.319, 1.377, 0.554], [9.383, 4.956, 9.496], [6.541, 2.846, 7.985], [6.331, 4.501, 5.405], [4.455, 1.987, 5.432], [4.061, 9.944, 5.227], [6.848, 10.126, 3.77], [7.1, 5.159, 2.825], [10.448, 7.046, 6.073], [3.641, 9.158, 9.893], [5.535, 2.171, 2.987], [8.241, 9.242, 8.883], [7.389, 5.817, 0.372], [10.058, 4.984, 1.288], [7.273, 0.011, 1.196], [10.523, 4.768, 4.307], [2.024, 3.918, 1.936], [6.54, 10.85, 6.894], [1.155, 10.373, 4.952], [1.833, 7.17, 2.85], [2.057, 7.872, 5.516], [6.567, 8.521, 10.822], [1.031, 1.487, 9.614], [9.722, 7.405, 0.358], [4.126, 3.821, 7.432], [0.814, 9.592, 8.073], [3.162, 7.032, 8.173], [2.554, 1.343, 3.689], [4.521, 6.009, 0.281], [0.697, 4.024, 10.269], [7.233, 2.002, 5.389], [1.494, 6.82, 0.247], [0.057, 6.857, 8.998], [4.6, 7.821, 2.894], [9.972, 10.57, 2.745], [7.457, 7.82, 2.796], [1.018, 4.853, 7.183], [1.73, 9.867, 2.31], [10.175, 7.72, 3.185], [5.918, 5.801, 8.831], [4.561, 6.438, 5.808], [0.406, 1.715, 1.53], [2.28, 4.324, 4.881], [1.412, 2.047, 6.691], [9.74, 3.73, 7.021], [6.089, 3.418, 0.351], [8.307, 6.751, 7.795], [4.505, 4.955, 2.751], [8.658, 2.823, 2.263], [4.559, 10.433, 1.765], [9.187, 9.693, 5.815], [3.29, 3.432, 9.904]], "Sn": [[0.747, 0.533, 3.292], [10.105, 5.763, 7.595], [0.458, 3.487, 5.686], [10.789, 10.751, 9.364], [1.86, 2.7, 0.286]]}}, "structure_relaxed_by_dft": {"cubic_cell_side_angstrom": 10.94, "positions_angstrom": {"Ga": [[10.89, 5.766, 10.593], [5.582, 3.1, 6.385], [7.512, 10.203, 10.354], [5.811, 5.08, 1.305]], "In": [[2.896, 10.316, 0.55], [0.178, 8.997, 6.199], [7.231, 3.262, 3.736], [8.686, 9.187, 3.862], [7.571, 8.919, 6.928], [2.902, 5.903, 1.612], [2.71, 0.647, 5.727], [6.524, 5.997, 6.867], [0.334, 8.394, 1.464], [6.091, 9.132, 1.978], [2.927, 5.408, 6.658], [2.654, 2.375, 8.265], [10.306, 2.929, 8.974], [8.304, 3.931, 0.248], [5.494, 1.291, 1.031], [8.749, 6.435, 2.065], [0.64, 6.489, 4.383], [4.905, 7.438, 9.71], [1.734, 8.041, 9.331], [9.156, 0.96, 1.308], [8.169, 7.267, 9.852], [5.772, 0.472, 4.79], [3.916, 8.265, 6.55], [5.253, 3.915, 9.373], [2.963, 8.825, 3.693], [5.815, 6.508, 3.99], [5.035, 10.527, 8.49], [3.571, 3.159, 3.561], [7.944, 1.432, 7.263], [10.746, 3.526, 2.602]], "O": [[6.117, 0.505, 9.92], [6.993, 7.498, 5.481], [3.409, 0.514, 7.738], [5.526, 8.544, 7.881], [9.004, 2.202, 10.457], [9.773, 1.019, 8.045], [10.806, 2.129, 4.24], [1.018, 9.607, 10.699], [9.415, 10.45, 10.752], [3.323, 1.385, 0.58], [9.37, 4.938, 9.471], [6.534, 2.85, 7.982], [6.336, 4.506, 5.39], [4.43, 2.002, 5.422], [4.059, 9.933, 5.218], [6.841, 10.112, 3.77], [7.102, 5.148, 2.822], [10.436, 7.008, 6.054], [3.647, 9.16, 9.882], [5.527, 2.173, 2.987], [8.26, 9.252, 8.865], [7.386, 5.813, 0.366], [10.055, 4.97, 1.28], [7.26, 0.014, 1.203], [10.463, 4.751, 4.296], [2.015, 3.917, 1.938], [6.521, 10.849, 6.893], [1.148, 10.355, 4.954], [1.826, 7.163, 2.84], [2.06, 7.845, 5.509], [6.554, 8.51, 10.797], [1.041, 1.473, 9.607], [9.712, 7.394, 0.362], [4.111, 3.834, 7.421], [0.812, 9.57, 8.056], [3.161, 7.025, 8.164], [2.54, 1.345, 3.687], [4.511, 5.997, 0.27], [0.707, 4.017, 10.24], [7.231, 1.998, 5.378], [1.502, 6.818, 0.244], [0.054, 6.857, 8.976], [4.592, 7.797, 2.874], [9.957, 10.532, 2.742], [7.441, 7.801, 2.778], [1.001, 4.825, 7.194], [1.729, 9.857, 2.312], [10.162, 7.697, 3.19], [5.912, 5.797, 8.816], [4.553, 6.432, 5.793], [0.41, 1.701, 1.525], [2.235, 4.354, 4.862], [1.409, 2.051, 6.675], [9.698, 3.706, 6.993], [6.089, 3.407, 0.353], [8.294, 6.757, 7.784], [4.493, 4.942, 2.752], [8.648, 2.816, 2.246], [4.542, 10.417, 1.789], [9.184, 9.677, 5.814], [3.301, 3.42, 9.906]], "Sn": [[0.74, 0.52, 3.292], [10.077, 5.75, 7.586], [0.428, 3.475, 5.677], [10.774, 10.728, 9.349], [1.862, 2.697, 0.286]]}}, "run_times": ["melt and quench on the learned potential PET-MAD-S 1.6 (with VASP's single points, to correct its pressure), 6 runs (100 atoms): 2,680 to 4,734 s each on 16 vCPUs (AMD EPYC, Intel Xeon).", "r²SCAN+rVV10 relaxation in VASP, 6 runs (100 atoms): 1,035 to 5,210 s each on 16 vCPUs (AMD EPYC, Intel Xeon).", "r²SCAN response to a field in VASP, 4 runs (100 atoms): 1,858 to 4,250 s each on 16 vCPUs (AMD EPYC, Intel Xeon).", "r²SCAN+rVV10 force constants in VASP, 4 runs (100 atoms): 1,389 to 1,926 s each on 16 vCPUs (AMD EPYC, Intel Xeon).", "r²SCAN+rVV10 elastic constants in VASP, 6 runs (100 atoms): 2,252 to 3,580 s each on 16 vCPUs (AMD EPYC, Intel Xeon).", "HSE06 levels in VASP, 4 runs (100 atoms): 229 to 437 s each on 16 vCPUs (AMD EPYC, Intel Xeon).", "r²SCAN optical spectrum in VASP, 4 runs (100 atoms): 1,301 to 3,012 s each on 16 vCPUs (AMD EPYC, Intel Xeon)."]}